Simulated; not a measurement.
{"formula": "BeTe", "space_group": "P6_3mc", "property": "Seebeck coefficient against doping and temperature", "of": {"carriers": "electrons"}, "method": {"name": "Boltzmann equation at a constant relaxation time, on r²SCAN's bands with spin–orbit coupling", "program": "The DFT code and BoltzTraP2 26.3.1", "known_error": "In our only tests with gaps over 1 eV in r²SCAN, on three oxides and TiCoSb, whose gaps reach 2.2 eV, it fell short of all 14 measured coefficients, typically by a third."}, "notes": ["BoltzTraP2 interpolated the bands from 313 k-points that symmetry leaves distinct, and misses further points near the edges by about 1 meV.", "Each mass is that of one parabolic band with as many electrons and the same conductivity or Seebeck coefficient.", "The values without an axis are for grains of all orientations side by side.", "While one sign of carrier conducts, the coefficient depends on how the relaxation time changes with energy, and not on its length. The second set of values has scattering in proportion to the density of states, which in doped crystals missed measurements by more, nearly always falling short, and sometimes had the wrong sign.", "Doping only moves the Fermi level in the static crystal's bands, which is crude at 10²¹ per cm³. Phonon drag and polarons are left out, and whether the crystal can be so doped or so heated isn't calculated.", "The remaining notes are on the crystal's structure and ground state.", "The gap in r²SCAN is typically 20 to 30% too narrow, by our tests.", "With spin–orbit coupling a gap in r²SCAN is usually too narrow, so it needn't be nearer the real one than the gap without."], "caution": "Some of these results are doubtful; see the notes after them.", "values": {"net_doping_per_cm3": [1e+18, 1e+19, 1e+20, 1e+21], "seebeck_coefficient_microvolt_per_K": {"300 K": [-552, -356, -182, -78], "600 K": [-681, -483, -293, -131], "900 K": [-744, -546, -350, -168]}, "seebeck_coefficient_with_scattering_by_density_of_states_microvolt_per_K": {"300 K": [-479, -283, -106, -51], "600 K": [-587, -390, -203, -88], "900 K": [-663, -465, -273, -124]}, "seebeck_coefficient_by_axis_microvolt_per_K": {"a": {"300 K": [-552, -356, -181, -75], "600 K": [-678, -480, -289, -127], "900 K": [-740, -542, -346, -164]}, "c": {"300 K": [-556, -361, -191, -102], "600 K": [-709, -512, -322, -157], "900 K": [-776, -578, -382, -194]}}, "conductivity_over_relaxation_time_1e18_per_ohm_m_s": {"300 K": [0.076, 0.76, 7.5, 69], "600 K": [0.072, 0.72, 7.1, 68], "900 K": [0.069, 0.69, 6.9, 66]}, "conductivity_over_relaxation_time_by_axis_1e18_per_ohm_m_s": {"a": {"300 K": [0.1, 1.0, 10, 92], "600 K": [0.097, 0.97, 9.5, 88], "900 K": [0.091, 0.91, 9.0, 85]}, "c": {"300 K": [0.022, 0.21, 2.1, 24], "600 K": [0.023, 0.23, 2.4, 27], "900 K": [0.026, 0.26, 2.6, 28]}}, "fermi_level_above_the_conduction_band_bottom_eV": {"300 K": [-0.1, -0.04, 0.04, 0.18], "600 K": [-0.26, -0.14, -0.01, 0.16], "900 K": [-0.45, -0.27, -0.09, 0.13]}, "conductivity_mass_in_electron_masses": {"300 K": [0.37, 0.37, 0.37, 0.41], "600 K": [0.39, 0.39, 0.39, 0.42], "900 K": [0.41, 0.41, 0.41, 0.43]}, "seebeck_mass_in_electron_masses": {"300 K": [1.6, 1.6, 1.8, 2.7], "600 K": [2.1, 2.1, 2.2, 2.5], "900 K": [2.3, 2.3, 2.4, 2.4]}, "highest_power_factor_over_relaxation_time_1e10_W_per_m_K2_s": {"300 K": 44, "600 K": 120, "900 K": 190}, "doping_at_that_power_factor_per_cm3": {"300 K": 8e+20, "600 K": 9e+20, "900 K": 1e+21}, "seebeck_coefficient_at_that_power_factor_microvolt_per_K": {"300 K": -91, "600 K": -136, "900 K": -168}, "with_a_coefficient_of_at_least_100_microvolt_per_K": {"highest_power_factor_over_relaxation_time_1e10_W_per_m_K2_s": {"300 K": 43}, "doping_at_that_power_factor_per_cm3": {"300 K": 6e+20}, "seebeck_coefficient_at_that_power_factor_microvolt_per_K": {"300 K": -100}}, "gap_of_these_bands_eV": 2.28}, "structure": {"cell": {"a": 3.987, "c": 6.582}, "sites": [["Be", "2b", "1/3", "2/3", 0], ["Te", "2b", "1/3", "2/3", 0.3736]], "relaxed_in": "r²SCAN", "starting_structure": "a calculated one from the Materials Project"}, "ground_state": {"method": "r²SCAN", "program": "dft", "energy_above_hull_meV_per_atom": 6, "magnetic_order": "none"}, "notes_on_the_results": {"notes": ["The bands have a gap of 2.28 eV, against a gap of 2.57 eV without spin–orbit coupling.", "Within 0.3 eV of their bottom, the conduction bands have minima at M (3 valleys), at K (2 valleys, 0.08 eV higher) and at a point near k = (0.5, 0, 0.33) (6 valleys, 0.28 eV higher). Here k is in the reciprocal axes of the conventional cell. Valleys with a barrier of under 15 meV between them count as one.", "The highest power factor is sought among the dopings of 10¹⁷ to 10²¹ per cm³ that give the coefficient the carriers' own sign, and leave the Fermi level within 0.5 eV of the gap. At 900 K it is still rising at one of those limits. At 300 K its coefficient is under 100 μV/K in size, so the carriers' own conduction of heat would leave a poor thermoelectric.", "The remaining notes are on the crystal's structure and ground state.", "The crystal lies 6 meV per atom above another structure of this formula, one from the Materials Project in space group F-43m."]}, "run_times": {"this_property": ["r²SCAN+SOC single point with band energies (4 atoms, 144 k-points, bands at 56 k-points): 11 s on 4 vCPUs (AMD EPYC).", "r²SCAN+SOC single point with band energies, 2 runs (4 atoms, 144 k-points): 7 s (bands at 133 k-points) and 8 s (bands at 164 k-points) on 16 vCPUs (AMD EPYC).", "BoltzTraP2, band interpolation and Boltzmann transport (4 atoms, 10 bands, 313 irreducible k-points): 10 s on 4 vCPUs (Intel Xeon).", "BoltzTraP2, band interpolation and search for valleys (4 atoms, 10 bands, 313 irreducible k-points): 6 s on 4 vCPUs (Intel Xeon).", "Together these used 5.8 vCPU-minutes."]}}